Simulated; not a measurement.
{"formula": "Cs2SrPbF6", "space_group": "Fm-3m", "property": "refractive index and optical absorption", "method": {"name": "r²SCAN by independent particles, moved to HSE06's gap, without excitons, local fields, phonons or spin–orbit coupling", "program": "dft", "known_error": "In our tests on 54 crystals with direct gaps over 1.2 eV, it missed the refractive index measured below the gap by 3% on average, while Abbe numbers were about a quarter too high, and absorption near the edge was often only half the measured."}, "notes": ["The onsets share the error of HSE06's gap. In our tests on ten halides of Tl or Pb, HSE06 without spin–orbit coupling missed the measured gap by 0.3 eV on average, either way.", "In our tests on five halides of Tl or Pb, HSE06's gap with the coupling was 0.4 to 1.0 eV narrower than the measured one.", "The remaining notes are on the crystal's structure and ground state.", "Without spin–orbit coupling, the gap in r²SCAN of a halide of Tl or Pb is typically about 10% too narrow.", "With spin–orbit coupling a gap in r²SCAN is usually too narrow, so it needn't be nearer the real one than the gap without."], "caution": "Some of these results are doubtful; see the notes after them.", "structure": {"cell": {"a": 9.601}, "sites": [["Cs", "8c", 0.25, 0.25, 0.25], ["Sr", "4a", 0, 0, 0], ["Pb", "4b", 0.5, 0.5, 0.5], ["F", "24e", 0.2477, 0, 0]], "relaxed_in": "r²SCAN", "starting_structure": "a calculated one from the Alexandria database"}, "values": {"refractive_index_at_long_wavelengths": 1.57, "electronic_permittivity": 2.46, "refractive_index_at_589_nm": 1.58, "abbe_number": 49, "onset_of_direct_absorption_at_1_per_μm_eV": 6.42, "onset_above_band_gap_eV": 0.28, "onset_of_direct_absorption_at_10_per_μm_eV": 6.42, "direct_absorption_at_589_nm_per_μm": 0, "efficiency_of_an_ideal_solar_cell_0.5_μm_thick_by_direct_absorption_percent": 0.0}, "ground_state": {"method": "r²SCAN", "program": "dft", "energy_above_hull_meV_per_atom": 18, "magnetic_order": "none"}, "notes_on_the_results": {"notes": ["Every transition is moved up by 0.83 eV, which makes the least direct gap 6.42 eV, as in HSE06. The band gap in HSE06 is 6.15 eV, and without phonons nothing is absorbed between the two.", "The transition across r²SCAN's least direct gap, at L, is allowed: its Kane energy 2|p|²/m is 1.88 eV, as a mean over polarisations.", "Up to 13 eV, the mean ε₂, smoothed by 0.1 eV, has peaks of 2.9 at 7.0 eV, 3.0 at 9.2 eV, 1.5 at 10.7 eV and 1.8 at 11.3 eV.", "Spin–orbit coupling, which is left out, narrows the least direct gap by 0.68 eV, and may move the onsets by as much."]}, "run_times": {"this_property": ["HSE06 single point with band energies (10 atoms, 3×3×3 k-mesh, bands at 4 k-points): 6 s on 16 vCPUs (AMD EPYC).", "r²SCAN single point with independent-particle optics (10 atoms, 4×4×4 k-mesh, 93 bands, k·p interpolation between the k-points): 30 s on 4 vCPUs (Intel Xeon).", "r²SCAN single point with independent-particle optics (10 atoms, 4×4×4 k-mesh, 1 k-point for the optics, 33 empty bands): 9 s on 4 vCPUs (Intel Xeon).", "Together these used 4.2 vCPU-minutes."]}}